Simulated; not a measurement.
{"formula": "Ba2MgSbAs", "space_group": "Cmc2_1", "property": "dielectric response", "method": {"name": "r²SCAN perturbation theory for the field, and r²SCAN+rVV10 finite displacements for the vibrations, at 0 K", "program": "dft", "known_error": "In our tests against measurements, in r²SCAN, electronic permittivities of main-group and closed-shell compounds were typically 4% too high (65 crystals), and static ones under 20 were 4% off (85, mostly measured at room temperature)."}, "notes": ["In our tests on crystals that have gaps under 1.5 eV and no Pb or Bi, the electronic permittivity was up to 40% off.", "The indices and the reflectance, at normal incidence, hold well below the gap and above the vibrations, and the polarisability is by Clausius and Mossotti's relation. A single permittivity is a mean over directions, and the single index and the reflectance follow from the mean electronic permittivity. The principal indices are listed lowest first, and the birefringence is their spread.", "Tensors have x along a and y in the plane of a and b, and a Born tensor is that of the atom at its site's listed position, with a row for each direction of the field. An element's sites are numbered in the structure's order.", "The listed frequencies are harmonic, at Γ and transverse, with each degenerate set given once. Stability away from Γ wasn't calculated.", "The static permittivity is for a cell that keeps its shape, so it leaves out any part from a piezoelectric strain.", "The values leave out spin–orbit coupling.", "The remaining notes are on the crystal's structure and ground state.", "Without spin–orbit coupling, a narrow gap in r²SCAN+rVV10 of a compound of Sb, Te, Hg or Tl can be too wide as well as too narrow.", "With spin–orbit coupling a gap in r²SCAN+rVV10 is usually too narrow, so it needn't be nearer the real one than the gap without."], "caution": "Some of these results are doubtful; see the notes after them.", "values": {"static_permittivity": 16.3, "electronic_permittivity": 8.43, "ionic_permittivity": 7.9, "refractive_index": 2.9, "principal_refractive_indices": [2.862, 2.896, 2.952], "birefringence": 0.09, "reflectance_below_the_gap": 0.238, "electronic_polarisability_Å3_per_formula_unit": 29.6, "static_permittivity_tensor": [[16.4, 0, 0], [0, 16.9, 0], [0, 0, 15.7]], "electronic_permittivity_tensor": [[8.71, 0, 0], [0, 8.19, 0], [0, 0, 8.39]], "born_charges_e": [{"site": "Ba1", "mean": 2.21, "tensor": [[2.53, 0, 0], [0, 1.6, -0.04], [0, -0.14, 2.5]]}, {"site": "Ba2", "mean": 2.59, "tensor": [[2.42, 0, 0], [0, 3.14, -0.55], [0, -0.55, 2.21]]}, {"site": "Mg", "mean": 1.73, "tensor": [[2.0, 0, 0], [0, 1.56, -0.12], [0, 0.09, 1.62]]}, {"site": "Sb", "mean": -3.14, "tensor": [[-3.29, 0, 0], [0, -3.23, -0.09], [0, -0.04, -2.89]]}, {"site": "As", "mean": -3.39, "tensor": [[-3.67, 0, 0], [0, -3.07, 0.4], [0, 0.2, -3.45]]}], "infrared_active_frequencies_cm-1": [56, 58, 65, 67, 70, 88, 94, 98, 100, 101, 114, 119, 124, 126, 127, 129, 148, 153, 184, 232, 242, 252], "permittivity_that_each_adds": [0.24, 0.22, 0.0, 0.3, 0.06, 0.24, 1.31, 0.64, 0.4, 0.7, 0.08, 0.38, 0.02, 0.28, 1.35, 0.22, 0.0, 0.83, 0.06, 0.19, 0.08, 0.33], "other_optical_frequencies_cm-1": [53, 76, 93, 122, 254], "highest_polar_longitudinal_frequency_cm-1": 269}, "structure": {"cell": {"a": 4.781, "b": 18.314, "c": 7.948}, "sites": [["Ba", "4a", 0, 0.0312, 0], ["Ba", "4a", 0, 0.1958, 0.2936], ["Mg", "4a", 0, 0.4087, 0.1375], ["Sb", "4a", 0, 0.1695, 0.723], ["As", "4a", 0, 0.4449, 0.7957]], "relaxed_in": "r²SCAN+rVV10", "starting_structure": "a calculated one from the Open Quantum Materials Database"}, "ground_state": {"method": "r²SCAN+rVV10", "program": "dft", "energy_above_hull_meV_per_atom": 30, "magnetic_order": "none"}, "notes_on_the_results": {"notes": ["The least direct gap is only 1.41 eV in r²SCAN+rVV10, whose gaps are usually too narrow, so the electronic permittivity and the figures that grow with it may be too large. In our tests r²SCAN's ε∞ was 7% above measurement in GaAs, but 29% in Cu₂O, whose band edge has d states.", "Of the 7.90 that the ions add to the mean permittivity, 1.35 comes from the vibration at 127 cm⁻¹ (kinetic energy 74% As and 26% Ba), 1.31 from that at 94 cm⁻¹ (70% Ba and 26% As) and 0.83 from that at 153 cm⁻¹ (64% Mg and 26% As). The lowest vibration that adds 0.1 or more is at 56 cm⁻¹ (90% Ba), and adds 0.24. The polar vibrations' mean frequency, weighted by what each adds and taken over inverse squares, is 101 cm⁻¹.", "The lowest optical vibration's kinetic energy is 83% Ba and 16% Sb, and the highest one's 92% Mg."]}, "run_times": {"this_property": ["r²SCAN+rVV10 finite-difference Γ-point phonons with their ground state (10 atoms, 60 k-points): 44 s on 16 vCPUs (AMD EPYC).", "r²SCAN DFPT permittivity and Born charges with their ground state (10 atoms, 60 k-points, 270-point k-mesh for the density and further k-points of its own for the field's response): 88 s on 16 vCPUs (AMD EPYC).", "Together these used 35 vCPU-minutes."]}}